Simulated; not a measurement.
{"formula": "Er2Ni12P7", "space_group": "P-6", "property": "plasma frequency and Fermi velocity", "method": {"name": "r²SCAN", "program": "Our DFT code and BoltzTraP2 26.3.1", "known_error": "In our tests on 28 metals, its plasma frequencies missed the measured ones by 13% in the median and were mostly too high, most of all in the magnets Fe and FeSn, at 1.7 and 2.6 times the measured."}, "notes": ["BoltzTraP2 interpolated the bands from 260 irreducible k-points. The sums over the Fermi surface are at 300 K, without spin–orbit coupling. The plasma frequency is Drude's, unscreened. All electrons are taken to have one mean free path λ, which isn't calculated. Correlations that make electrons heavier are left out.", "The remaining notes are on the crystal's structure and ground state.", "Er is calculated as trivalent, with its 4f electrons held in the core, so their moment and levels are left out. Its PAW file is pslibrary's, regenerated with an added f projector that was set by agreement with VASP."], "structure": {"cell": {"a": 8.958, "c": 3.65}, "sites": [["Er", "1a", 0, 0, 0], ["Er", "1d", "1/3", "2/3", 0.5], ["Ni", "3j", 0.1005, 0.3952, 0], ["Ni", "3j", 0.3921, 0.2109, 0], ["Ni", "3k", 0.0481, 0.7649, 0.5], ["Ni", "3k", 0.5455, 0.1186, 0.5], ["P", "1e", "2/3", "1/3", 0], ["P", "3j", 0.0748, 0.6289, 0], ["P", "3k", 0.2616, 0.0388, 0.5]], "relaxed_in": "r²SCAN", "starting_structure": "a calculated one from the Materials Project"}, "values": {"plasma_frequency_eV": 1.91, "rms_fermi_velocity_1e5_m_per_s": 1.87, "resistivity_times_mean_free_path_1e-16_ohm_m2": 28.6, "lowest_plasma_frequency_eV": 1.18, "highest_plasma_frequency_eV": 2.85, "resistivity_times_mean_free_path_along_best_axis_1e-16_ohm_m2": 14.0, "resistivity_times_mean_free_path_along_worst_axis_1e-16_ohm_m2": 59.8}, "ground_state": {"method": "r²SCAN", "program": "our DFT code", "energy_above_hull_meV_per_atom": 0, "magnetic_order_without_4f_moments": "none"}, "notes_on_the_results": {"notes": ["The plasma frequency is 1.18 eV in the ab plane and 2.85 along c, with a root mean square of 1.91. On their own k-mesh, these sums have 0.48 states per eV and atom at the Fermi level.", "The resistivity times λ is 59.8 × 10⁻¹⁶ Ω m² in the ab plane and 14.0 along c, with a harmonic mean of 28.6."]}, "run_times": {"this_property": ["Our DFT code, r²SCAN single point with band energies, 5 runs (21 atoms, 275 k-points): from 19 s (bands at 42 k-points) to 82 s (bands at 320 k-points) on 16 vCPUs (AMD EPYC), summing to 4.4 min.", "BoltzTraP2, band interpolation and Boltzmann transport, 3 runs (21 atoms, 8 bands): from 4 s (120 irreducible k-points) to 5 s (42 irreducible k-points) on 4 vCPUs (AMD EPYC), summing to 13 s.", "Together these used 71 vCPU-minutes."]}}